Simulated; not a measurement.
{"formula": "BaSrH4", "space_group": "P4/mmm", "property": "band gap", "method": {"name": "HSE06, without phonons or spin–orbit coupling, but for the values that name the coupling", "program": "dft", "known_error": "In our tests on 150 semiconductors to which it gave 1 to 4 eV, HSE06 missed the measured gap by 0.3 eV on average, and was up to about 1 eV too narrow in ionic ones."}, "structure": {"cell": {"a": 4.296, "c": 6.144}, "sites": [["Ba", "1a", 0, 0, 0], ["Sr", "1d", 0.5, 0.5, 0.5], ["H", "4i", 0, 0.5, 0.2639]], "relaxed_in": "r²SCAN", "starting_structure": "a calculated one from the Alexandria database"}, "values": {"band_gap_eV": 1.7, "gap_type": "indirect", "valence_top_at": "Γ", "conduction_bottom_at": "M", "least_direct_gap_eV": 2.03, "least_direct_gap_at": "Γ", "band_gap_with_spin_orbit_eV": 1.7}, "ground_state": {"method": "r²SCAN", "program": "dft", "energy_above_hull_meV_per_atom": 47, "band_gap_eV": 1.12, "magnetic_order": "none"}, "notes_on_the_results": {"notes": ["Spin–orbit coupling doesn't change the gap in r²SCAN on this structure, and so is taken not to change HSE06's."]}, "run_times": {"this_property": ["HSE06 single point with band energies (6 atoms, 245 k-points, bands at 1 k-point): 7 s on 16 vCPUs (Intel Xeon).", "r²SCAN+SOC single point with band energies (6 atoms, 96 k-points, with a search for the band edges over many further k-points): 4 s on 16 vCPUs (Intel Xeon).", "Together these used 2.9 vCPU-minutes.", "Of these, the runs added for a study of the band edges with spin–orbit coupling (methods run: r²SCAN+SOC) used 64 vCPU-seconds.", "A calculation may also rest on runs that weren't added for it."]}}